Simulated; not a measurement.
{"formula": "ZrAuZnGa", "space_group": "Pmmm", "property": "Mössbauer parameters", "of": {"nucleus": "197Au"}, "method": {"name": "r²SCAN", "program": "dft", "known_error": "Those of linear gold(I) were 11 to 38% too small, and those of square-planar gold(III) up to 1.9 mm/s off, most of all where the measured one is near zero."}, "notes": ["Spin–orbit coupling is left out, which can move the gradients at and beside Au. In our tests it moved some heavy elements' by next to nothing, and Bi's in Bi₂Se₃ by over half.", "The line was fitted to shifts from −1.47 to +2.45 mm/s, so one outside that range may be further off."], "structure": {"cell": {"a": 4.047, "b": 4.027, "c": 4.242}, "sites": [["Zr", "1a", 0, 0, 0], ["Au", "1d", 0.5, 0, 0.5], ["Zn", "1g", 0, 0.5, 0.5], ["Ga", "1f", 0.5, 0.5, 0]], "relaxed_in": "r²SCAN", "starting_structure": "a calculated one from the Alexandria database"}, "values": {"sites": {"Au": {"isomer_shift_mm_per_s": null, "quadrupole_splitting_mm_per_s": 1.4, "Vzz_1e21_V_per_m2": 12.8, "asymmetry": 0.44, "Vzz_axis": "along b"}}}, "ground_state": {"method": "r²SCAN", "program": "dft", "energy_above_hull_meV_per_atom": 66, "magnetic_order": "none"}, "notes_on_the_results": {"notes": ["The parameters are for atoms at rest. Velocities are for the γ ray of 77.3 keV. The splitting has the sign of eQVzz, for the ground level's tabulated quadrupole moment Q of +547 mb (Stone, IAEA, INDC(NDS)-0833, 2021).", "At Au the isomer shift comes out as +4.23 mm/s.", "By Löwdin's projections in the DFT code, Au's d orbitals hold 9.58 electrons, and dxy + dx²−y² − (dxz + dyz)/2 − dz² is −0.08, with z along the axis of Vzz. These counts move charge from anions to cations, so they compare only between sites with like neighbours, and to about 0.03 electron. A positive imbalance makes Vzz more positive, but uneven p orbitals, which aren't counted, often outweigh it.", "The isomer shift is against a source in Pt, from the density at the nucleus by a straight line that is fitted to the measured shifts of 12 sites. It misses those by nearly a fifth of their range, so the shift isn't given as a value."]}, "run_times": {"this_property": ["r²SCAN single point with electric field gradients (4 atoms, 13,832 k-points): 3.5 min on 4 vCPUs (Intel Xeon).", "r²SCAN single point with electric field gradients on a coarser k-mesh as a check (4 atoms, 5,760 k-points): 76 s on 4 vCPUs (Intel Xeon).", "r²SCAN single point (4 atoms, 3,042 k-points): 78 s on 4 vCPUs (Intel Xeon).", "Together these used 24 vCPU-minutes."]}}